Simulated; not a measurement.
{"material": "amorphous SiO₂/largely crystalline HfO₂ with an oxide layer of 50% Nb and 50% Zr, at 10.9×10¹⁴ cations/cm²", "family": "thinner and thicker dipole layers between amorphous silica and largely crystalline hafnia", "design": {"dopant": "Zr", "codopant": "Nb", "share": 50, "cations": 12}, "added_cations_1e14_per_cm2": {"Nb": 5.44, "Zr": 5.44}, "method": "Learned potentials made this structure. NEP89 quenched the two films, and PET-MAD relaxed them, and then, with every mass set to 25 u, melted the middle of the stack at 5000 K, held it at 3200 K for 4.5 ps, cooled it to 1400 K in 9 ps and then to 100 K, and relaxed it. r²SCAN at 500 eV (PAW, Γ point, dipole correction) then relaxed it for up to 12 steps, towards 0.12 eV/Å. Atoms tagged 0 stayed where the potentials put them, and those tagged 2 moved as one body. The undoped stacks' and crystalline oxides' values were calculated beforehand in the DFT code, with the same PAW files. A threshold shift is the vacuum step of a blank, which is the same stack with a layer of HfO₂, less this stack's. The blank's layer has as many cations as this one. What HSE06 adds to the blank is taken from a blank with eight. No cell was tested for whether bonds still join the silica to the hafnia.", "check_against_measurements": "At this dose the method failed its check. With La, Al and Y, mean shifts from the blank were 0.37 V off, where predicting no shift gives 0.29, though the three came out in the measured order. From the stack with no layer, which wasn't the check's zero, they were 0.20 V off. The measured values were interpolated or scaled from other doses, and the other elements and quantities are unchecked at this one. No measured shift was compared for Nb. No measured shift was compared for Zr.", "limits": "There is no silicon channel, gate metal or fixed charge, and the layer was put at the interface by hand. The potentials have no explicit long-range electrostatics. PET-MAD's energies favour large dipoles more than r²SCAN's do, so it probably exaggerates differences between layers. The slab's free faces can set its gap. The melt's height is fixed by an assumed volume for each oxide, which the added thickness mostly repeats.", "note": "This is one small glass. Its step scatters from glass to glass by 0.6 to 1.2 V, depending on the layer, so only the mean of many is a prediction. A state's shares are as the DFT code divides it among the atoms, and another division would give other shares.", "zero_of_the_shifts": "The blank only adds HfO₂ to HfO₂, which should shift nothing, yet its vacuum step lies 0.41 ± 0.05 V from that of the stack with no layer, for an unknown cause. So the zero of these shifts is unsure by about that much, and those from the blank were mostly more negative than the measured ones. This layer's mean shift is negative from the blank and positive from the stack with no layer, so the calculation doesn't show which way it moves a threshold.", "threshold_shift_of_all_cells_V": {"mean": -0.252, "standard_error": 0.07, "cells": 127, "mean_from_the_stack_with_no_layer": 0.148}, "r2SCAN": {"vacuum_step_hafnia_less_silica_eV": -1.517, "slab_gap_eV": 2.914, "highest_filled_state_shares": {"Si": 0.01, "O": 0.94, "Hf": 0.03, "Nb": 0.0, "Zr": 0.02}, "lowest_empty_state_shares": {"Si": 0.01, "O": 0.32, "Hf": 0.02, "Nb": 0.63, "Zr": 0.02}, "threshold_shift_V": -0.203, "largest_force_left_eV_per_angstrom": 0.246, "dopants": {"Nb": {"effective_coordination_number": 4.89, "oxygen_bond_angstrom": 1.926, "share_of_its_oxygens_on_Si": 0.38, "share_of_its_oxygens_on_Hf": 0.17}, "Zr": {"effective_coordination_number": 5.46, "oxygen_bond_angstrom": 2.087, "share_of_its_oxygens_on_Si": 0.14, "share_of_its_oxygens_on_Hf": 0.62}}, "Si_O_Si_bridges": 41, "oxygens_on_one_Si": 14, "O_O_bonds": 0}, "structure_from_the_learned_potentials": {"cell_angstrom": [10.5, 10.5, 31.0], "elements": "Si O O Si Si O O O O Si O O O Si O Si O Si O O O O Si O Si Si Si Si O O Si O O O Si Si Si Si O O O O Si O O O Si O O O O O O O O Si O O O O O O O O O Si O Si O Si O Si O O O Hf O O Hf O Hf Hf Hf O O Hf Hf O Hf O O O Hf O Hf O O O O O Hf Hf O O Hf O Hf O O O O O O Hf Hf O O Hf O O O O O Hf O Hf O O O Hf O Hf O O O Hf Hf O O Hf O O O O Nb Nb Nb O O O O O O O O O O O O Zr Zr Nb O O O Zr Nb Zr Zr Zr O O O O Nb O O O O O O O O", "tags": "011110101110101011011100011100110011010010000101001111111101111000100001212211212121211222211211112122212211112111122122121122222212211212112121111111111111111111111111111111111111111", "positions_angstrom": [[6.169, 8.598, 8.44], [9.931, 0.057, 12.083], [9.835, 3.092, 9.78], [8.922, 10.102, 10.918], [6.711, 5.731, 15.036], [3.147, 6.063, 6.681], [2.762, 2.658, 13.882], [7.966, 6.501, 5.937], [5.558, 8.049, 9.869], [7.063, 9.295, 13.06], [8.127, 2.901, 14.295], [3.481, 0.656, 8.1], [7.83, 5.453, 13.872], [1.668, 5.991, 7.371], [0.816, 8.5, 13.432], [1.436, 3.488, 6.072], [3.042, 9.909, 15.496], [1.841, 1.909, 12.793], [7.749, 8.847, 8.631], [1.763, 7.465, 11.298], [5.0, 1.136, 10.123], [3.05, 5.274, 10.88], [9.06, 3.06, 6.417], [9.16, 4.525, 7.062], [2.323, 1.757, 8.288], [10.364, 3.827, 11.115], [4.311, 4.853, 11.785], [1.788, 6.137, 10.386], [2.502, 4.258, 5.058], [5.231, 5.897, 5.281], [8.615, 7.701, 9.403], [9.142, 4.07, 12.134], [0.892, 1.212, 8.81], [1.892, 6.64, 8.85], [6.326, 7.126, 11.001], [8.888, 4.244, 13.715], [6.396, 6.218, 6.424], [1.942, 7.443, 12.898], [6.425, 4.864, 7.362], [9.197, 1.808, 7.451], [1.43, 6.028, 13.471], [5.918, 7.503, 7.28], [6.14, 3.351, 6.785], [2.119, 2.193, 6.736], [5.834, 2.175, 7.854], [2.937, 2.708, 9.474], [3.899, 4.96, 5.708], [6.664, 7.878, 12.381], [10.445, 3.09, 5.477], [4.702, 3.563, 6.036], [2.366, 4.692, 15.499], [2.87, 1.25, 11.722], [0.468, 5.236, 10.612], [0.94, 2.937, 11.944], [10.384, 9.713, 15.786], [3.841, 2.096, 10.718], [4.598, 3.298, 11.461], [8.94, 0.655, 9.716], [7.493, 2.953, 5.902], [10.273, 4.402, 14.546], [5.534, 5.782, 11.349], [9.479, 8.634, 10.418], [1.015, 0.933, 13.79], [9.209, 6.753, 8.268], [0.376, 6.528, 6.45], [5.028, 0.92, 8.519], [7.72, 6.697, 10.299], [9.854, 1.72, 8.933], [5.696, 10.062, 8.019], [9.309, 6.097, 6.82], [1.32, 4.409, 7.431], [1.004, 5.411, 14.916], [7.328, 10.264, 24.124], [4.009, 8.531, 20.095], [2.075, 2.528, 25.889], [5.579, 3.9, 24.414], [7.329, 8.898, 20.28], [4.545, 3.163, 20.022], [3.83, 6.483, 25.517], [5.599, 6.372, 22.037], [2.078, 3.898, 24.416], [3.855, 2.201, 21.836], [9.078, 9.15, 24.417], [5.668, 1.097, 22.069], [5.581, 5.338, 25.94], [7.35, 2.333, 21.848], [0.291, 7.502, 21.839], [7.327, 7.738, 23.932], [0.33, 6.485, 25.517], [0.326, 7.737, 23.932], [9.078, 7.78, 25.89], [5.546, 8.9, 22.25], [0.361, 2.179, 21.79], [5.58, 0.088, 25.94], [1.903, 4.911, 20.44], [7.369, 0.959, 20.22], [9.052, 6.374, 22.065], [9.04, 3.623, 22.306], [2.075, 7.778, 25.892], [2.006, 1.06, 21.957], [2.078, 9.149, 24.418], [7.33, 6.485, 25.516], [3.823, 7.737, 23.933], [7.307, 3.692, 20.351], [0.328, 1.236, 25.514], [0.328, 10.263, 24.126], [8.992, 4.939, 20.594], [5.436, 6.083, 18.616], [2.227, 2.996, 19.192], [2.169, 8.865, 22.122], [0.324, 2.486, 23.93], [1.902, 8.639, 18.369], [5.552, 0.903, 18.545], [7.353, 6.725, 18.102], [7.315, 7.565, 21.842], [9.078, 0.088, 25.94], [3.822, 2.486, 23.931], [3.622, 7.178, 18.474], [0.33, 5.014, 24.127], [2.079, 0.087, 25.941], [2.194, 3.609, 22.11], [5.576, 2.53, 25.886], [7.33, 6.234, 20.252], [3.782, 7.397, 21.86], [2.081, 5.337, 25.942], [3.829, 1.236, 25.515], [9.076, 2.53, 25.886], [3.829, 5.013, 24.127], [5.576, 7.779, 25.888], [9.079, 3.9, 24.414], [7.53, 5.8, 16.403], [7.329, 1.236, 25.513], [3.828, 10.262, 24.127], [0.37, 0.89, 19.97], [1.967, 6.329, 22.027], [5.578, 9.15, 24.416], [5.64, 4.978, 20.506], [7.324, 2.489, 23.93], [5.539, 3.652, 22.288], [9.104, 10.121, 20.494], [9.08, 5.338, 25.94], [9.02, 8.913, 22.271], [7.329, 5.015, 24.124], [0.789, 1.394, 17.012], [3.907, 2.057, 18.488], [6.716, 2.422, 15.464], [7.493, 1.465, 18.251], [9.229, 7.809, 17.71], [4.079, 4.894, 13.387], [7.516, 0.802, 16.306], [3.833, 0.659, 20.472], [3.746, 5.811, 20.464], [6.723, 2.967, 17.27], [6.765, 8.423, 17.123], [0.562, 6.544, 15.957], [3.374, 7.89, 13.396], [0.254, 6.15, 20.202], [0.387, 4.192, 17.448], [3.901, 2.918, 16.882], [4.491, 8.51, 14.917], [1.731, 10.001, 16.85], [3.861, 3.717, 14.895], [9.135, 1.09, 21.936], [2.784, 0.532, 18.327], [2.124, 5.855, 18.529], [0.145, 6.277, 17.906], [0.453, 2.618, 18.315], [8.403, 9.306, 16.602], [5.63, 10.182, 20.592], [2.032, 10.05, 20.286], [9.007, 2.48, 18.552], [5.775, 6.956, 14.738], [0.222, 8.889, 20.386], [7.494, 10.129, 11.708], [10.346, 9.949, 13.845], [5.872, 9.763, 14.016], [8.673, 10.354, 18.345], [0.141, 3.616, 20.322], [8.935, 5.404, 18.581], [5.823, 4.327, 15.198], [8.416, 9.336, 14.093], [5.125, 2.019, 14.73], [3.946, 7.673, 16.675]]}, "structure_after_r2SCAN": {"cell_angstrom": [10.5, 10.5, 31.0], "elements": "Si O O Si Si O O O O Si O O O Si O Si O Si O O O O Si O Si Si Si Si O O Si O O O Si Si Si Si O O O O Si O O O Si O O O O O O O O Si O O O O O O O O O Si O Si O Si O Si O O O Hf O O Hf O Hf Hf Hf O O Hf Hf O Hf O O O Hf O Hf O O O O O Hf Hf O O Hf O Hf O O O O O O Hf Hf O O Hf O O O O O Hf O Hf O O O Hf O Hf O O O Hf Hf O O Hf O O O O Nb Nb Nb O O O O O O O O O O O O Zr Zr Nb O O O Zr Nb Zr Zr Zr O O O O Nb O O O O O O O O", "tags": "011110101110101011011100011100110011010010000101001111111101111000100001212211212121211222211211112122212211112111122122121122222212211212112121111111111111111111111111111111111111111", "positions_angstrom": [[6.169, 8.598, 8.44], [9.914, 0.198, 12.026], [9.814, 3.091, 9.798], [8.908, 10.152, 10.891], [6.64, 6.023, 15.002], [3.147, 6.063, 6.681], [2.613, 2.867, 13.949], [7.966, 6.501, 5.937], [5.571, 8.073, 9.876], [7.013, 9.466, 13.012], [8.018, 3.128, 14.238], [3.481, 0.656, 8.1], [7.785, 5.684, 13.87], [1.668, 5.991, 7.371], [0.599, 8.541, 13.36], [1.436, 3.488, 6.072], [3.073, 10.268, 15.628], [1.85, 2.029, 12.803], [7.749, 8.847, 8.631], [1.807, 7.522, 11.29], [5.002, 1.163, 10.121], [3.082, 5.318, 10.812], [9.06, 3.06, 6.417], [9.16, 4.525, 7.062], [2.323, 1.757, 8.288], [10.335, 3.889, 11.106], [4.326, 4.932, 11.743], [1.8, 6.181, 10.391], [2.502, 4.258, 5.058], [5.231, 5.897, 5.281], [8.633, 7.72, 9.403], [9.13, 4.236, 12.125], [0.892, 1.212, 8.81], [1.892, 6.64, 8.85], [6.362, 7.198, 11.026], [8.822, 4.458, 13.69], [6.396, 6.218, 6.424], [1.838, 7.571, 12.9], [6.425, 4.864, 7.362], [9.197, 1.808, 7.451], [1.359, 6.131, 13.435], [5.918, 7.503, 7.28], [6.14, 3.351, 6.785], [2.119, 2.193, 6.736], [5.834, 2.175, 7.854], [2.953, 2.726, 9.455], [3.899, 4.96, 5.708], [6.71, 8.006, 12.37], [10.445, 3.09, 5.477], [4.702, 3.563, 6.036], [2.282, 4.952, 15.516], [2.936, 1.4, 11.781], [0.481, 5.279, 10.604], [0.894, 2.989, 11.939], [10.343, 10.141, 15.744], [3.882, 2.172, 10.707], [4.664, 3.39, 11.406], [8.919, 0.645, 9.65], [7.493, 2.953, 5.902], [10.176, 4.591, 14.58], [5.566, 5.871, 11.409], [9.475, 8.676, 10.422], [1.084, 0.942, 13.716], [9.209, 6.753, 8.268], [0.376, 6.528, 6.45], [5.028, 0.92, 8.519], [7.743, 6.735, 10.322], [9.854, 1.72, 8.933], [5.696, 10.062, 8.019], [9.309, 6.097, 6.82], [1.32, 4.409, 7.431], [0.9, 5.621, 14.913], [7.311, 10.989, 24.174], [3.857, 9.175, 20.108], [2.057, 3.254, 25.94], [5.561, 4.625, 24.465], [7.295, 9.615, 20.387], [4.521, 3.802, 20.026], [3.813, 7.209, 25.568], [5.598, 7.067, 22.048], [2.061, 4.624, 24.467], [3.878, 2.953, 21.894], [9.06, 9.875, 24.467], [5.667, 1.801, 22.134], [5.564, 6.063, 25.991], [7.339, 3.034, 21.897], [0.278, 8.212, 21.868], [7.309, 8.463, 23.983], [0.313, 7.21, 25.568], [0.308, 8.462, 23.983], [9.061, 8.505, 25.94], [5.479, 9.586, 22.296], [0.284, 2.924, 21.861], [5.563, 0.814, 25.99], [1.875, 5.604, 20.522], [7.351, 1.648, 20.282], [9.046, 7.085, 22.091], [9.048, 4.338, 22.346], [2.058, 8.504, 25.942], [1.959, 1.784, 22.075], [2.06, 9.874, 24.469], [7.313, 7.21, 25.567], [3.806, 8.462, 23.984], [7.305, 4.393, 20.41], [0.311, 1.961, 25.565], [0.311, 10.988, 24.177], [8.993, 5.655, 20.592], [5.431, 6.608, 18.658], [2.178, 3.433, 19.266], [2.138, 9.577, 22.243], [0.307, 3.212, 23.981], [1.661, 8.727, 17.957], [5.513, 1.419, 18.644], [7.359, 7.179, 18.023], [7.301, 8.238, 21.877], [9.061, 0.813, 25.991], [3.804, 3.212, 23.981], [3.564, 7.686, 18.489], [0.313, 5.739, 24.178], [2.062, 0.812, 25.991], [2.183, 4.315, 22.17], [5.558, 3.255, 25.936], [7.335, 6.938, 20.248], [3.772, 8.09, 21.896], [2.064, 6.062, 25.992], [3.811, 1.961, 25.566], [9.058, 3.255, 25.936], [3.811, 5.738, 24.177], [5.559, 8.504, 25.939], [9.061, 4.626, 24.465], [7.428, 6.146, 16.39], [7.312, 1.961, 25.564], [3.81, 10.988, 24.177], [0.288, 1.618, 20.121], [1.947, 7.041, 22.087], [5.56, 9.876, 24.466], [5.627, 5.654, 20.512], [7.306, 3.214, 23.98], [5.503, 4.352, 22.333], [9.081, 10.817, 20.569], [9.062, 6.064, 25.991], [9.036, 9.618, 22.305], [7.312, 5.741, 24.175], [0.735, 1.88, 17.118], [3.802, 2.514, 18.598], [6.617, 2.753, 15.44], [7.453, 2.001, 18.28], [9.214, 8.325, 17.688], [3.997, 5.017, 13.323], [7.42, 1.215, 16.351], [3.816, 1.381, 20.581], [3.725, 6.487, 20.533], [6.709, 3.415, 17.229], [6.763, 8.859, 17.04], [0.459, 6.843, 15.854], [3.18, 8.14, 13.519], [0.275, 6.867, 20.232], [0.397, 4.723, 17.501], [3.842, 3.236, 16.936], [4.425, 8.81, 14.914], [1.674, 10.445, 16.874], [3.755, 3.968, 14.891], [9.081, 1.796, 22.03], [2.692, 0.878, 18.495], [2.175, 6.254, 18.569], [0.262, 6.893, 17.845], [0.395, 3.165, 18.366], [8.399, 9.809, 16.641], [5.616, 10.876, 20.665], [1.983, 10.874, 20.572], [8.95, 3.028, 18.62], [5.697, 7.233, 14.662], [0.265, 9.613, 20.401], [7.466, 10.243, 11.638], [10.28, 10.08, 13.787], [5.78, 9.984, 13.879], [8.634, 10.897, 18.41], [0.135, 4.317, 20.361], [8.998, 6.01, 18.592], [5.733, 4.625, 15.176], [8.342, 9.586, 14.065], [5.016, 2.29, 14.75], [4.035, 7.974, 16.693]]}, "run_times": ["melt and quench of 2 cells with the learned potential PET-MAD, 64 runs (183 atoms): 2,606 to 5,944 s each on 4 vCPUs (AMD EPYC, Intel Xeon).", "r²SCAN relaxation, 127 runs (183 atoms): 111 to 763 s each on 16 vCPUs (AMD EPYC, Intel Xeon).", "HSE06 single point, 4 runs (183 atoms): 611 to 882 s each on 16 vCPUs (AMD EPYC, Intel Xeon)."]}